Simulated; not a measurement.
{"formula": "BaSb2S4", "space_group": "P2_1/c", "property": "lattice thermal conductivity", "of": {"temperature_K": 600}, "method": {"name": "the phonons' Boltzmann equation with three-phonon, four-phonon and isotope scattering, and wave-like tunnelling between branches, on forces from r²SCAN+rVV10", "program": "The DFT code, phono3py 4.13 and FourPhonon 1.3, with our own scripts for the force constants", "known_error": "In our tests near 300 K, some in PBEsol, crystals that were too anharmonic for this method or had imaginary modes came out at 0.3 to 4 times the measured value."}, "notes": ["An element's sites are numbered in the order in which the structure lists them.", "Wavevectors q are in the reciprocal axes of the conventional cell.", "The values leave out spin–orbit coupling.", "The remaining notes are on the crystal's structure and ground state.", "The gap in r²SCAN+rVV10 is typically 20 to 30% too narrow, by our tests."], "caution": "Some of these results are doubtful; see the notes after them.", "structure": {"cell": {"a": 8.977, "b": 8.211, "c": 20.525, "beta": 100.95}, "sites": [["Ba", "4e", 0.0183, 0.0529, 0.2981], ["Ba", "4e", 0.4778, 0.5428, 0.1912], ["Sb", "4e", 0.0757, 0.7031, 0.9693], ["Sb", "4e", 0.1991, 0.5237, 0.6241], ["Sb", "4e", 0.3464, 0.0023, 0.886], ["Sb", "4e", 0.3546, 0.1553, 0.504], ["S", "4e", 0.0037, 0.1633, 0.1517], ["S", "4e", 0.1302, 0.0052, 0.5739], ["S", "4e", 0.156, 0.1525, 0.9634], ["S", "4e", 0.2438, 0.6756, 0.7291], ["S", "4e", 0.2686, 0.1548, 0.7839], ["S", "4e", 0.278, 0.5559, 0.9152], ["S", "4e", 0.4227, 0.1543, 0.1536], ["S", "4e", 0.4626, 0.7066, 0.5604]], "relaxed_in": "r²SCAN+rVV10", "starting_structure": "a measured one from the Crystallography Open Database"}, "values": {"conductivity_W_per_m_K": null}, "ground_state": {"method": "r²SCAN+rVV10", "program": "dft", "energy_above_hull_meV_per_atom": 0, "magnetic_order": "none"}, "notes_on_the_results": {"notes": ["The conductivity isn't settled, since at 600 K the calculated widths of its phonons are on average 9.8% of their frequencies, and we trust this perturbation theory only up to 8%. The fitted force constants give no imaginary phonon.", "The solution itself came to 0.47 W/(m K), as a mean over directions. That and the figures below may be far off, and count as no values. In our tests, crystals that were too anharmonic mostly came out at 0.4 to 0.9 times their measured conductivities, but CuI at 4 times. The force constants were fitted to the forces in 70 randomly displaced supercells, with Born charges found by perturbation theory with r²SCAN.", "By direction, the solution came to 0.57 W/(m K) along a, 0.46 along b and 0.43 along c, and its principal values are 0.37, 0.46 and 0.60. The lowest lies 20° from the normal to a and b.", "The heat capacity is 1.54 MJ/(m³ K). In displacements as large as classical thermal motion's, the cubic forces are 28% of the harmonic ones. The strongest bonds set that figure, which says little of a loosely held atom. Over all the modes, most of which carry little heat, the phonons' widths are on average 9.8% of their frequencies. Four-phonon collisions make 19% of the scattering of those that carry the heat.", "Half of the heat is carried by phonons below 25 cm⁻¹, and nine tenths below 75, in a spectrum that reaches 354. Half is carried by free paths of over 10 nm, in modes that hold 0.34% of the heat capacity. Half is carried by phonons that are faster than 1.7 km/s, and half by those that live longer than 5.2 ps. These medians follow whichever modes still carry the heat, so more scattering can raise them.", "By frequency, in steps of 20 cm⁻¹ from zero, the shares of the heat are 35, 48, 5, 4, 3 and 1%, with 5% above 120. By branch, counted from the lowest at each wavevector, the first 6 carry 23, 26, 18, 5, 7 and 1%, and the other 162 together 19%.", "These are the 8 modes with the largest shares of the heat on this mesh of 75 wavevectors, each with its number of equivalent wavevectors, its frequency, speed and lifetime, and their joint share: branch 3 at q = (1/5, 0, 0), ×2, 26 cm⁻¹, 3.2 km/s, 8.6 ps, 6.7%; branch 2 at q = (0, 0, 1/3), ×2, 11 cm⁻¹, 1.9 km/s, 18 ps, 3.7%; branch 2 at q = (1/5, 0, 0), ×2, 15 cm⁻¹, 2.2 km/s, 9.3 ps, 3.6%; branch 3 at q = (0, 0, 1/3), ×2, 18 cm⁻¹, 2.8 km/s, 8.2 ps, 3.5%; branch 2 at q = (0, 1/5, 0), ×2, 17 cm⁻¹, 2.1 km/s, 8.7 ps, 3.4%; branch 2 at q = (1/5, 0, −1/3), ×2, 18 cm⁻¹, 2.2 km/s, 9.0 ps, 3.2%; branch 2 at q = (0, 1/5, 1/3), ×4, 20 cm⁻¹, 2.0 km/s, 5.5 ps, 3.1%; branch 1 at q = (0, 1/5, 1/3), ×4, 17 cm⁻¹, 1.6 km/s, 8.3 ps, 3.0%. The modes nearest Γ also stand for the longer waves that the mesh misses, so their shares, and those of the lowest frequencies, depend on the mesh. The four-phonon rates are sampled at random, so the lifetime and share of a mode that is scattered mostly that way can be far off.", "It would be 11% higher without four-phonon scattering, the same with one isotope of each element, and the same by relaxation times. Tunnelling between modes gives 60% of it, or 0.29 W/(m K), which is left out of the shares of the heat above. Our own correction for the longest sound waves, which phono3py's mesh samples poorly, gives 9% of the conductivity. In grains of 100 nm, whose walls scatter every phonon, it is 0.45 W/(m K), or 96% as much. That includes 0.29 W/(m K) of tunnelling, which was calculated again with the walls' scattering added to the modes' widths. Of the heat in those grains, tunnelling aside, half is carried below 25 cm⁻¹ and nine tenths below 82, and the lowest three branches carry 64%. With tunnelling, the conductivity within such a grain is 0.54 W/(m K) along a, 0.44 along b and 0.41 along c. Tunnelling isn't calculated again for the mean values without four-phonon scattering and with one isotope of each element, but is held at 0.29 W/(m K).", "By the fitted force constants, the lowest optical mode at Γ is 27 cm⁻¹, with 53% of its kinetic energy on Ba (36% on Ba1 and 17% on Ba2), 27% on Sb (15% on Sb2) and 20% on S; and the lowest mode of the waves that double the cell, at q = (0, 0, 1/2), is 15 cm⁻¹, moving the atoms mostly along a, with 45% of its kinetic energy on Sb (12% on Sb2 and 12% on Sb1), 30% on Ba (15% on Ba1 and 15% on Ba2) and 25% on S. Under 40 cm⁻¹ the fit can be off by tens of cm⁻¹, and can hide a weak instability. A mode can be low because its atoms are heavy, so these shares needn't show which atom is held most loosely.", "At 600 K its phonons are strongly damped. Heat then also shifts their frequencies, which is left out, and can change the value by a third or more.", "A separate calculation of its harmonic spectrum, by frozen waves, found no imaginary mode at its own wavevectors."]}, "run_times": {"this_property": ["Drawing of randomly displaced supercells: 11 s on 4 vCPUs (AMD EPYC).", "r²SCAN+rVV10 single point, 74 runs: from 19 s (168 atoms, 2 k-points) to 5.0 min (280 atoms, 2×2×2 k-mesh) on 16 vCPUs, summing to 83 min.", "r²SCAN DFPT permittivity and Born charges with their ground state (56 atoms, 12 k-points, further k-points of its own for the field's response): 4.1 min on 16 vCPUs (Intel Xeon).", "phono3py and FourPhonon, phonon Boltzmann transport with three-phonon scattering and randomly sampled four-phonon processes, after a fit of force constants to given forces (56 atoms, 75 three-phonon q-points): 23 min on 32 vCPUs (AMD EPYC).", "Together these used 35 vCPU-hours."]}}